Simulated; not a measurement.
{"material": "YIn on Si(110)", "family": "metallic compounds on silicon and germanium", "design": {"semiconductor": "Si", "face": "(110)", "contact": "YIn"}, "name": "YIn on Si(110)", "semiconductor": "Si", "semiconductor_face": "(110)", "contact": "YIn", "contact_structure": "relaxed from COD 1539397", "contact_space_group": "Pm-3m", "spin": "none, so any magnetic order is left out", "terminating_element": null, "segregated_element": null, "method": "Periodic cells of alternating semiconductor and contact, each with two interfaces and its own orientation of the contact, which takes the strain. The learned potential PET-MAD chose each cell's endings and arrangement. Our DFT code then relaxed all but the semiconductor's middle in r²SCAN (PAW, 480 eV). A barrier joins r²SCAN's Fermi level to the bulk's HSE06 band edges through the electrostatic potential in that middle, with spin–orbit coupling in the valence edge. It and the interface energy are means of the cell's two interfaces. The interface energy is against the bulk semiconductor and the strained contact, whose strain energy is the learned potential's, at the chemical potentials given, which are in the middle of any range that is left free, and against the pure element for any added atoms. That with no reservoir has each cell at the potentials that favour it least, of those that the two crystals allow. A relaxation has settled once its forces are under 0.12 eV/Å and the next step promises under 0.03 eV, or once they are under 0.35 eV/Å and two steps have gained under 0.03 eV.", "check_against_measurements": {"summary": "This method failed its comparison with measurements on such contacts. Against published barriers of 12 compound contacts on Si and Ge, half of them sputtered nitrides and most with one reading, it was 0.30 eV off (root mean square). The difference between two contacts was 0.36 eV off, which is worse than the 0.26 eV of predicting none, and had the right sign in only 7 of 18 pairs that differ by 0.2 eV or more. Three of the nitrides, including the worst miss, had an amorphous layer at the interface, which the calculation lacks, but it fails without them too. SiGe and interface energies are unchecked. So these values are this method's, and aren't known to be a real contact's.", "properties": {}}, "notes": ["every interface is clean and at 0 K; the search lets the outer 3 to 4 Å of each crystal mix, which for a reactive metal can take up most or all of the contact, as that may be only 11 Å thick", "the search is short and can miss the lowest arrangement, and the barriers have no image lowering or band bending", "the k-mesh is shifted to leave out the zone's centre, so states at a band's very edge aren't sampled; a negative barrier means that the Fermi level lies in the band, and its size is rough", "VASP supplied the band edges' small steps from the k-mesh to the true extrema, and the spin–orbit shift"], "caution": "Some of these results are doubtful; see the notes after them.", "electron_barrier_eV": 0.37, "hole_barrier_eV": 0.75, "hse06_band_gap_eV": 1.12, "interface_energy_J_per_m2": -0.0, "interface_energy_with_no_reservoir_J_per_m2": 0.59, "values_are": "means over the cells", "cells_without_a_result": 0, "barrier_standard_error_eV": 0.08, "barrier_standard_error_is": "from the 0.14 eV by which such a contact's cells usually scatter", "chemical_potentials_against_the_elements_eV": {"Si": 0.0, "Y": -0.62, "In": -0.62}, "cells": [{"contact_face": "(110)", "contact_strains_percent": [2.5, 2.5], "area_angstrom2": 41.8, "formula": "In8Si54Y15", "electron_barrier_eV": 0.31, "hole_barrier_eV": 0.81, "interface_energy_J_per_m2": -0.17, "rough_electron_barriers_at_the_semiconductors_upper_and_lower_faces_from_the_field_in_its_middle_eV": [0.2, 0.41], "depth_of_the_deepest_atom_whose_bonding_differs_from_the_bulks_angstrom": 5.7, "k_mesh": [4, 4, 1], "largest_force_eV_per_angstrom": 0.042, "relaxation_settled": true, "thickest_mixed_layer_angstrom": 3.5, "contact_atoms": 23, "contact_atoms_over_3.6_angstrom_from_the_semiconductors": 9, "structure_from_the_learned_potential": {"lattice_angstrom": [[3.846, 5.44, 0.0], [-3.846, 5.44, 0.0], [0.968, 0.117, 39.834]], "species": ["In", "In", "Y", "Y", "Si", "Si", "Si", "Y", "Y", "Si", "Si", "Si", "Y", "Si", "Si", "Si", "Si", "Si", "Si", "Si", "Si", "Si", "Si", "Si", "Si", "Si", "Si", "Si", "Si", "Si", "Si", "Si", "Si", "Si", "Si", "Si", "Si", "Si", "Si", "Si", "Si", "Si", "Si", "Si", "Si", "Si", "Si", "Si", "Si", "Si", "Si", "Si", "Si", "Si", "Si", "Si", "Si", "Y", "Y", "Y", "Y", "Si", "Si", "Si", "Si", "Y", "Y", "In", "In", "In", "In", "Y", "Y", "In", "In", "Y", "Y"], "cartesian_positions_angstrom": [[-0.686, 6.577, -14.468], [2.388, 6.525, -14.294], [-2.854, 4.21, -14.003], [0.894, 3.276, -13.547], [2.796, 4.905, -12.065], [-2.723, 6.125, -11.623], [-1.255, 4.125, -11.543], [0.388, 6.707, -11.516], [1.172, 3.355, -10.08], [3.142, 5.967, -9.902], [-1.663, 2.691, -9.607], [-0.071, 7.993, -8.906], [-1.786, 5.522, -8.656], [1.002, 5.937, -8.203], [3.058, 4.524, -7.785], [1.515, 2.743, -7.37], [-0.788, 3.226, -7.224], [-1.88, 6.717, -5.664], [1.997, 6.908, -5.863], [-3.856, 5.454, -5.742], [0.009, 5.366, -5.932], [0.0, 9.519, -3.846], [0.0, 4.08, -3.846], [1.923, 2.72, -3.846], [-1.923, 2.72, -3.846], [-1.923, 6.8, -1.923], [1.923, 6.8, -1.923], [-3.846, 5.44, -1.923], [0.0, 5.44, -1.923], [0.0, 9.519, 0.0], [0.0, 4.08, 0.0], [-1.923, 8.159, 0.0], [-1.923, 2.72, 0.0], [-1.923, 6.8, 1.923], [1.923, 6.8, 1.923], [-3.846, 5.44, 1.923], [0.0, 5.44, 1.923], [0.0, 9.519, 3.846], [0.0, 4.08, 3.846], [-1.923, 8.159, 3.846], [-1.923, 2.72, 3.846], [-1.925, 6.794, 5.76], [1.918, 6.794, 5.758], [-3.851, 5.438, 5.78], [-0.004, 5.434, 5.783], [-1.931, 2.712, 7.675], [1.917, 2.716, 7.673], [-0.008, 4.068, 7.716], [-0.004, 9.511, 7.712], [1.915, 6.785, 9.587], [-1.933, 6.779, 9.578], [-0.007, 5.425, 9.658], [-0.012, -0.015, 9.659], [-1.936, 2.874, 11.331], [1.91, 2.862, 11.323], [-0.01, 4.14, 11.663], [-0.016, 9.579, 11.663], [-0.002, 6.739, 12.767], [-0.026, 1.3, 12.769], [1.908, 3.889, 14.122], [-1.939, 3.88, 14.155], [-1.934, 6.507, 14.91], [1.912, 6.507, 15.002], [-0.032, 7.729, 15.671], [0.011, 2.289, 15.671], [-1.932, 6.574, 17.697], [1.91, 6.974, 17.812], [-0.239, 9.524, 17.754], [0.21, 4.082, 17.763], [0.143, 1.787, 20.315], [-0.153, 7.219, 20.338], [1.945, 4.538, 20.523], [-1.919, 4.413, 20.382], [-0.318, 9.902, 23.338], [0.258, 4.522, 23.272], [-2.021, 6.97, 23.098], [1.923, 7.508, 22.756]]}, "structure_relaxed_in_r2scan": {"lattice_angstrom": [[3.846, 5.44, 0.0], [-3.846, 5.44, 0.0], [0.895, 0.121, 39.726]], "species": ["In", "In", "Y", "Y", "Si", "Si", "Si", "Y", "Y", "Si", "Si", "Si", "Y", "Si", "Si", "Si", "Si", "Si", "Si", "Si", "Si", "Si", "Si", "Si", "Si", "Si", "Si", "Si", "Si", "Si", "Si", "Si", "Si", "Si", "Si", "Si", "Si", "Si", "Si", "Si", "Si", "Si", "Si", "Si", "Si", "Si", "Si", "Si", "Si", "Si", "Si", "Si", "Si", "Si", "Si", "Si", "Si", "Y", "Y", "Y", "Y", "Si", "Si", "Si", "Si", "Y", "Y", "In", "In", "In", "In", "Y", "Y", "In", "In", "Y", "Y"], "cartesian_positions_angstrom": [[-0.553, 6.667, -14.464], [2.486, 6.465, -14.306], [-2.731, 4.255, -13.924], [1.012, 3.233, -13.473], [2.844, 4.929, -12.06], [-2.629, 6.099, -11.558], [-1.195, 4.11, -11.446], [0.428, 6.738, -11.466], [1.24, 3.442, -9.976], [3.253, 5.997, -9.887], [-1.613, 2.692, -9.494], [-0.036, 7.982, -8.856], [-1.733, 5.524, -8.576], [0.99, 6.004, -8.015], [3.051, 4.583, -7.841], [1.518, 2.736, -7.321], [-0.752, 3.209, -7.157], [-1.914, 6.695, -5.632], [1.99, 6.942, -5.889], [-3.905, 5.46, -5.74], [-0.064, 5.313, -5.94], [0.0, 9.519, -3.846], [0.0, 4.08, -3.846], [1.923, 2.72, -3.846], [-1.923, 2.72, -3.846], [-1.923, 6.8, -1.923], [1.923, 6.8, -1.923], [-3.846, 5.44, -1.923], [0.0, 5.44, -1.923], [0.0, 9.519, 0.0], [0.0, 4.08, 0.0], [-1.923, 8.159, 0.0], [-1.923, 2.72, 0.0], [-1.923, 6.8, 1.923], [1.923, 6.8, 1.923], [-3.846, 5.44, 1.923], [0.0, 5.44, 1.923], [0.0, 9.519, 3.846], [0.0, 4.08, 3.846], [-1.923, 8.159, 3.846], [-1.923, 2.72, 3.846], [-1.925, 6.803, 5.761], [1.922, 6.804, 5.765], [-3.848, 5.438, 5.78], [-0.002, 5.439, 5.779], [-1.926, 2.725, 7.678], [1.92, 2.727, 7.668], [-0.003, 4.084, 7.71], [-0.003, 9.523, 7.712], [1.918, 6.805, 9.597], [-1.929, 6.805, 9.582], [-0.007, 5.442, 9.649], [-0.004, 0.002, 9.651], [-1.932, 2.907, 11.338], [1.915, 2.888, 11.338], [-0.003, 4.189, 11.669], [-0.015, 9.627, 11.673], [0.005, 6.763, 12.745], [-0.024, 1.324, 12.744], [1.913, 3.865, 14.158], [-1.933, 3.85, 14.181], [-1.935, 6.479, 14.913], [1.909, 6.477, 15.01], [-0.034, 7.677, 15.655], [0.01, 2.237, 15.662], [-1.929, 6.526, 17.668], [1.901, 6.944, 17.786], [-0.244, 9.48, 17.675], [0.228, 4.034, 17.692], [0.124, 1.808, 20.251], [-0.109, 7.217, 20.308], [1.943, 4.5, 20.445], [-1.944, 4.445, 20.337], [-0.303, 9.817, 23.297], [0.351, 4.541, 23.29], [-2.016, 6.907, 23.047], [2.016, 7.482, 22.665]]}}, {"contact_face": "(100)", "contact_strains_percent": [2.5, -3.4], "area_angstrom2": 83.7, "formula": "In18Si105Y26", "electron_barrier_eV": 0.34, "hole_barrier_eV": 0.78, "interface_energy_J_per_m2": 0.08, "rough_electron_barriers_at_the_semiconductors_upper_and_lower_faces_from_the_field_in_its_middle_eV": [0.45, 0.23], "k_mesh": [4, 4, 1], "largest_force_eV_per_angstrom": 0.083, "relaxation_settled": true, "thickest_mixed_layer_angstrom": 0.9, "contact_atoms": 44, "contact_atoms_over_3.6_angstrom_from_the_semiconductors": 28, "structure_from_the_learned_potential": {"lattice_angstrom": [[7.693, 0.0, 0.0], [0.0, 10.879, 0.0], [-3.764, -0.26, 39.256]], "species": ["In", "In", "In", "In", "In", "In", "Y", "Y", "Y", "Y", "Y", "Y", "Si", "Y", "Si", "Si", "Si", "Si", "Si", "Si", "Si", "Si", "Si", "Si", "Si", "Si", "Si", "Si", "Si", "Si", "Si", "Si", "Si", "Si", "Si", "Si", "Si", "Si", "Si", "Si", "Si", "Si", "Si", "Si", "Si", "Si", "Si", "Si", "Si", "Si", "Si", "Si", "Si", "Si", "Si", "Si", "Si", "Si", "Si", "Si", "Si", "Si", "Si", "Si", "Si", "Si", "Si", "Si", "Si", "Si", "Si", "Si", "Si", "Si", "Si", "Si", "Si", "Si", "Si", "Si", "Si", "Si", "Si", "Si", "Si", "Si", "Si", "Si", "Si", "Si", "Si", "Si", "Si", "Si", "Si", "Si", "Si", "Si", "Si", "Si", "Si", "Si", "Si", "Si", "Si", "Si", "Si", "Si", "Si", "Si", "Si", "Si", "Si", "Y", "Si", "Si", "Si", "Si", "Si", "Y", "Y", "Y", "Y", "Y", "Y", "In", "In", "In", "In", "In", "In", "Y", "Y", "Y", "Y", "Y", "Y", "In", "In", "In", "In", "In", "In", "Y", "Y", "Y", "Y", "Y", "Y"], "cartesian_positions_angstrom": [[5.429, 1.438, -16.104], [2.13, 1.413, -15.977], [2.156, 9.134, -15.835], [5.346, 9.114, -15.892], [1.651, 5.303, -15.584], [5.856, 5.351, -15.432], [7.682, 2.877, -14.114], [3.882, 3.239, -14.006], [7.593, 7.864, -13.998], [3.64, 7.252, -13.729], [1.89, 10.872, -13.146], [5.664, 10.891, -13.211], [1.141, 5.539, -12.844], [5.94, 5.384, -12.078], [5.882, 2.541, -11.805], [3.144, 4.752, -11.744], [2.184, 2.551, -11.699], [5.688, 8.158, -11.634], [1.818, 8.076, -11.588], [7.626, 9.511, -11.512], [3.767, 9.503, -11.495], [0.266, 3.748, -11.293], [5.806, 1.367, -9.738], [2.023, 1.323, -9.668], [0.039, 10.89, -9.628], [3.911, 10.826, -9.58], [5.776, 6.857, -9.614], [3.787, 5.537, -9.618], [1.882, 6.9, -9.554], [0.032, 5.426, -9.568], [5.754, 2.707, -7.762], [1.927, 2.709, -7.737], [3.84, 4.081, -7.747], [0.016, 9.568, -7.67], [5.808, 8.17, -7.661], [3.878, 9.513, -7.65], [1.918, 8.213, -7.635], [7.679, 4.051, -7.672], [5.782, 6.78, -5.763], [5.762, 1.384, -5.791], [1.928, 6.792, -5.762], [1.931, 1.371, -5.784], [-0.007, 0.034, -5.752], [0.008, 5.426, -5.763], [3.855, 0.013, -5.753], [3.85, 5.427, -5.793], [0.0, 9.519, -3.846], [0.0, 4.08, -3.846], [3.846, 9.519, -3.846], [3.846, 4.08, -3.846], [1.923, 2.72, -3.846], [1.923, 8.159, -3.846], [5.77, 2.72, -3.846], [5.77, 8.159, -3.846], [1.923, 1.36, -1.923], [1.923, 6.8, -1.923], [5.77, 1.36, -1.923], [5.77, 6.8, -1.923], [3.846, 5.44, -1.923], [3.846, 0.0, -1.923], [0.0, 5.44, -1.923], [0.0, 0.0, -1.923], [3.846, 4.08, 0.0], [3.846, 9.519, 0.0], [0.0, 4.08, 0.0], [0.0, 9.519, 0.0], [5.77, 8.159, 0.0], [5.77, 2.72, 0.0], [1.923, 8.159, 0.0], [1.923, 2.72, 0.0], [5.77, 6.8, 1.923], [5.77, 1.36, 1.923], [1.923, 6.8, 1.923], [1.923, 1.36, 1.923], [0.0, 0.0, 1.923], [0.0, 5.44, 1.923], [3.846, 0.0, 1.923], [3.846, 5.44, 1.923], [0.0, 9.519, 3.846], [0.0, 4.08, 3.846], [3.846, 9.519, 3.846], [3.846, 4.08, 3.846], [1.923, 2.72, 3.846], [1.923, 8.159, 3.846], [5.77, 2.72, 3.846], [5.77, 8.159, 3.846], [1.915, 1.355, 5.777], [1.926, 6.784, 5.754], [5.767, 1.384, 5.81], [5.763, 6.792, 5.768], [3.846, 5.409, 5.785], [3.849, 0.027, 5.756], [-0.004, 5.424, 5.767], [-0.015, 0.016, 5.764], [1.928, 8.215, 7.614], [3.83, 4.007, 7.701], [5.743, 8.223, 7.645], [-0.006, 4.049, 7.679], [0.004, 9.536, 7.678], [3.822, 9.593, 7.695], [1.894, 2.664, 7.743], [5.776, 2.68, 7.814], [1.897, 6.866, 9.487], [3.799, 5.489, 9.511], [5.795, 6.772, 9.467], [0.071, 5.43, 9.543], [7.664, 10.787, 9.683], [3.84, 10.869, 9.707], [1.858, 1.376, 9.767], [5.794, 1.335, 9.829], [1.87, 7.992, 11.526], [7.533, 9.292, 11.54], [3.362, 4.524, 11.592], [6.251, 4.771, 11.777], [3.84, 9.334, 11.512], [5.721, 7.82, 11.574], [1.689, 2.837, 11.733], [1.366, 5.064, 12.812], [6.181, 1.876, 12.12], [1.783, 10.917, 12.709], [5.518, 10.435, 13.618], [3.72, 6.849, 13.547], [7.763, 7.446, 13.87], [3.92, 2.989, 13.848], [0.095, 2.719, 14.242], [5.85, 5.091, 15.456], [2.396, 8.933, 15.513], [1.857, 5.03, 15.567], [2.424, 1.026, 15.705], [5.614, 8.472, 15.957], [5.613, 1.354, 16.19], [3.833, 10.311, 18.047], [3.686, 6.685, 17.563], [3.679, 3.328, 17.638], [7.836, 10.365, 17.318], [7.73, 6.726, 17.604], [7.703, 3.226, 17.761], [5.668, 1.509, 19.498], [5.761, 8.343, 19.489], [5.68, 5.064, 19.574], [1.949, 1.453, 19.664], [1.869, 8.412, 19.605], [1.903, 5.07, 19.678], [3.876, 10.377, 21.694], [3.828, 6.856, 21.597], [3.814, 3.254, 21.583], [7.577, 10.386, 20.997], [7.637, 6.679, 21.653], [7.598, 3.314, 21.51]]}, "structure_relaxed_in_r2scan": {"lattice_angstrom": [[7.693, 0.0, 0.0], [0.0, 10.879, 0.0], [-3.764, -0.297, 39.292]], "species": ["In", "In", "In", "In", "In", "In", "Y", "Y", "Y", "Y", "Y", "Y", "Si", "Y", "Si", "Si", "Si", "Si", "Si", "Si", "Si", "Si", "Si", "Si", "Si", "Si", "Si", "Si", "Si", "Si", "Si", "Si", "Si", "Si", "Si", "Si", "Si", "Si", "Si", "Si", "Si", "Si", "Si", "Si", "Si", "Si", "Si", "Si", "Si", "Si", "Si", "Si", "Si", "Si", "Si", "Si", "Si", "Si", "Si", "Si", "Si", "Si", "Si", "Si", "Si", "Si", "Si", "Si", "Si", "Si", "Si", "Si", "Si", "Si", "Si", "Si", "Si", "Si", "Si", "Si", "Si", "Si", "Si", "Si", "Si", "Si", "Si", "Si", "Si", "Si", "Si", "Si", "Si", "Si", "Si", "Si", "Si", "Si", "Si", "Si", "Si", "Si", "Si", "Si", "Si", "Si", "Si", "Si", "Si", "Si", "Si", "Si", "Si", "Y", "Si", "Si", "Si", "Si", "Si", "Y", "Y", "Y", "Y", "Y", "Y", "In", "In", "In", "In", "In", "In", "Y", "Y", "Y", "Y", "Y", "Y", "In", "In", "In", "In", "In", "In", "Y", "Y", "Y", "Y", "Y", "Y"], "cartesian_positions_angstrom": [[5.439, 1.453, -16.091], [2.116, 1.42, -15.944], [2.15, 9.163, -15.83], [5.374, 9.094, -15.905], [1.657, 5.289, -15.617], [5.857, 5.319, -15.464], [7.694, 2.877, -14.093], [3.902, 3.191, -13.979], [7.617, 7.83, -14.008], [3.667, 7.245, -13.786], [1.953, 10.889, -13.11], [5.614, 10.85, -13.255], [1.118, 5.554, -12.826], [5.93, 5.344, -12.064], [5.841, 2.489, -11.824], [3.143, 4.791, -11.79], [2.183, 2.562, -11.679], [5.675, 8.121, -11.652], [1.839, 8.073, -11.63], [7.628, 9.511, -11.551], [3.775, 9.493, -11.463], [0.249, 3.734, -11.311], [5.796, 1.374, -9.732], [2.014, 1.326, -9.664], [0.025, 10.89, -9.643], [3.908, 10.839, -9.56], [5.763, 6.861, -9.594], [3.786, 5.521, -9.633], [1.878, 6.896, -9.585], [0.026, 5.429, -9.581], [5.757, 2.71, -7.764], [1.922, 2.704, -7.735], [3.835, 4.083, -7.753], [0.011, 9.566, -7.683], [5.801, 8.178, -7.651], [3.866, 9.51, -7.644], [1.911, 8.201, -7.652], [7.681, 4.063, -7.68], [5.779, 6.78, -5.762], [5.761, 1.387, -5.794], [1.929, 6.794, -5.766], [1.927, 1.371, -5.784], [-0.009, 0.029, -5.759], [0.01, 5.429, -5.763], [3.853, 0.012, -5.751], [3.85, 5.423, -5.796], [0.0, 9.519, -3.846], [0.0, 4.08, -3.846], [3.846, 9.519, -3.846], [3.846, 4.08, -3.846], [1.923, 2.72, -3.846], [1.923, 8.159, -3.846], [5.77, 2.72, -3.846], [5.77, 8.159, -3.846], [1.923, 1.36, -1.923], [1.923, 6.8, -1.923], [5.77, 1.36, -1.923], [5.77, 6.8, -1.923], [3.846, 5.44, -1.923], [3.846, 0.0, -1.923], [0.0, 5.44, -1.923], [0.0, 0.0, -1.923], [3.846, 4.08, 0.0], [3.846, 9.519, 0.0], [0.0, 4.08, 0.0], [0.0, 9.519, 0.0], [5.77, 8.159, 0.0], [5.77, 2.72, 0.0], [1.923, 8.159, 0.0], [1.923, 2.72, 0.0], [5.77, 6.8, 1.923], [5.77, 1.36, 1.923], [1.923, 6.8, 1.923], [1.923, 1.36, 1.923], [0.0, 0.0, 1.923], [0.0, 5.44, 1.923], [3.846, 0.0, 1.923], [3.846, 5.44, 1.923], [0.0, 9.519, 3.846], [0.0, 4.08, 3.846], [3.846, 9.519, 3.846], [3.846, 4.08, 3.846], [1.923, 2.72, 3.846], [1.923, 8.159, 3.846], [5.77, 2.72, 3.846], [5.77, 8.159, 3.846], [1.919, 1.356, 5.778], [1.928, 6.788, 5.757], [5.77, 1.389, 5.806], [5.761, 6.795, 5.767], [3.845, 5.412, 5.78], [3.856, 0.028, 5.753], [-0.001, 5.428, 5.769], [-0.014, 0.017, 5.764], [1.931, 8.222, 7.614], [3.836, 4.013, 7.693], [5.746, 8.218, 7.645], [-0.002, 4.061, 7.684], [0.002, 9.543, 7.684], [3.824, 9.599, 7.691], [1.898, 2.668, 7.739], [5.782, 2.684, 7.808], [1.922, 6.89, 9.5], [3.814, 5.487, 9.502], [5.827, 6.762, 9.464], [0.114, 5.436, 9.549], [7.649, 10.807, 9.683], [3.84, 10.872, 9.701], [1.853, 1.396, 9.775], [5.779, 1.351, 9.828], [1.874, 8.01, 11.549], [7.54, 9.337, 11.566], [3.365, 4.508, 11.586], [6.247, 4.756, 11.754], [3.885, 9.346, 11.53], [5.729, 7.804, 11.577], [1.694, 2.789, 11.777], [1.347, 5.093, 12.687], [6.034, 1.876, 12.144], [1.875, 10.882, 12.76], [5.565, 10.433, 13.688], [3.693, 6.862, 13.552], [7.754, 7.406, 13.834], [3.907, 2.997, 13.878], [0.089, 2.751, 14.2], [5.832, 5.113, 15.493], [2.324, 8.913, 15.527], [1.841, 5.047, 15.545], [2.348, 1.037, 15.729], [5.582, 8.38, 15.929], [5.626, 1.401, 16.233], [3.829, 10.282, 18.01], [3.686, 6.669, 17.635], [3.709, 3.36, 17.66], [7.785, 10.35, 17.354], [7.769, 6.792, 17.611], [7.769, 3.271, 17.712], [5.734, 1.488, 19.468], [5.773, 8.355, 19.55], [5.717, 5.066, 19.59], [1.941, 1.42, 19.607], [1.89, 8.426, 19.675], [1.872, 5.062, 19.708], [3.885, 10.377, 21.701], [3.848, 6.823, 21.635], [3.821, 3.197, 21.55], [7.597, 10.383, 21.067], [7.618, 6.664, 21.684], [7.59, 3.288, 21.555]]}}, {"contact_face": "(100)", "contact_strains_percent": [2.5, -3.4], "area_angstrom2": 83.7, "formula": "In18Si97Y26", "electron_barrier_eV": 0.46, "hole_barrier_eV": 0.66, "interface_energy_J_per_m2": 0.08, "rough_electron_barriers_at_the_semiconductors_upper_and_lower_faces_from_the_field_in_its_middle_eV": [0.36, 0.55], "depth_of_the_deepest_atom_whose_bonding_differs_from_the_bulks_angstrom": 3.8, "k_mesh": [6, 2, 1], "largest_force_eV_per_angstrom": 0.072, "relaxation_settled": true, "thickest_mixed_layer_angstrom": 3.2, "contact_atoms": 44, "contact_atoms_over_3.6_angstrom_from_the_semiconductors": 23, "structure_from_the_learned_potential": {"lattice_angstrom": [[0.0, 5.44, 0.0], [-15.386, 0.0, 0.0], [3.236, -1.546, 36.976]], "species": ["In", "In", "In", "In", "In", "In", "Y", "Y", "Y", "Y", "Y", "Si", "Si", "Si", "Si", "Si", "Si", "Si", "Si", "Y", "Si", "Y", "Si", "Si", "Y", "Si", "Si", "Si", "Si", "Si", "Si", "Si", "Si", "Si", "Si", "Si", "Si", "Si", "Si", "Si", "Si", "Si", "Si", "Si", "Si", "Si", "Si", "Si", "Si", "Si", "Si", "Si", "Si", "Si", "Si", "Si", "Si", "Si", "Si", "Si", "Si", "Si", "Si", "Si", "Si", "Si", "Si", "Si", "Si", "Si", "Si", "Si", "Si", "Si", "Si", "Si", "Si", "Si", "Si", "Si", "Si", "Si", "Si", "Si", "Si", "Si", "Si", "Si", "Si", "Si", "Si", "Si", "Si", "Si", "Si", "Si", "Si", "Si", "Si", "Si", "Si", "Si", "Si", "Si", "Si", "Si", "Si", "Si", "Y", "Si", "Si", "Y", "Y", "Si", "Y", "Y", "Y", "In", "In", "In", "In", "In", "In", "Y", "Y", "Y", "Y", "Y", "Y", "In", "In", "In", "In", "In", "In", "Y", "Y", "Y", "Y", "Y", "Y"], "cartesian_positions_angstrom": [[-14.759, 2.174, -15.791], [-1.753, 4.139, -15.503], [-12.344, 4.254, -15.273], [-4.438, 1.732, -15.199], [-7.051, 4.644, -15.0], [-9.739, 1.814, -14.903], [-12.76, 1.465, -13.509], [-1.451, 1.339, -13.664], [-9.804, 4.536, -13.116], [-4.225, 4.489, -13.244], [-7.016, 1.912, -13.022], [-1.215, 4.038, -12.745], [-12.892, 4.119, -12.4], [-4.11, 1.792, -12.445], [-14.855, -0.016, -11.944], [-7.054, 4.636, -12.073], [-11.56, 0.241, -11.184], [-2.606, 3.08, -11.063], [-8.352, 3.14, -10.727], [-14.938, 2.691, -10.673], [-5.386, 0.485, -10.871], [-11.337, 2.912, -10.202], [-3.493, 4.946, -9.836], [-1.899, 1.27, -9.632], [-9.133, 0.254, -9.556], [-14.97, 0.034, -9.537], [-12.569, 0.404, -9.07], [-6.761, 1.782, -9.556], [-9.577, 2.75, -7.8], [-13.329, 2.611, -7.862], [-1.929, 2.602, -7.682], [-15.348, 3.943, -7.748], [-3.828, 4.002, -7.709], [-11.575, 4.189, -7.588], [-7.684, 4.195, -7.637], [-5.836, 2.797, -7.674], [-13.464, 1.366, -5.815], [-9.634, 1.44, -5.803], [-5.776, 1.368, -5.788], [-1.897, 1.301, -5.746], [-11.53, 0.058, -5.688], [-7.725, 0.055, -5.725], [-3.854, -0.015, -5.804], [0.032, -0.057, -5.82], [-11.539, 4.08, -3.846], [-7.693, 4.08, -3.846], [-3.846, 4.08, -3.846], [0.0, 4.08, -3.846], [-9.616, 2.72, -3.846], [-5.77, 2.72, -3.846], [-1.923, 2.72, -3.846], [-13.462, 2.72, -3.846], [-9.616, 1.36, -1.923], [-5.77, 1.36, -1.923], [-1.923, 1.36, -1.923], [-13.462, 1.36, -1.923], [-7.693, 0.0, -1.923], [-3.846, 0.0, -1.923], [0.0, 0.0, -1.923], [-11.539, 0.0, -1.923], [-7.693, 4.08, 0.0], [-3.846, 4.08, 0.0], [0.0, 4.08, 0.0], [-11.539, 4.08, 0.0], [-5.77, 2.72, 0.0], [-1.923, 2.72, 0.0], [-13.462, 2.72, 0.0], [-9.616, 2.72, 0.0], [-5.77, 1.36, 1.923], [-1.923, 1.36, 1.923], [-13.462, 1.36, 1.923], [-9.616, 1.36, 1.923], [-3.846, 0.0, 1.923], [0.0, 0.0, 1.923], [-11.539, 0.0, 1.923], [-7.693, 0.0, 1.923], [-3.846, 4.08, 3.846], [0.0, 4.08, 3.846], [-11.539, 4.08, 3.846], [-7.693, 4.08, 3.846], [-1.923, 2.72, 3.846], [-13.462, 2.72, 3.846], [-9.616, 2.72, 3.846], [-5.77, 2.72, 3.846], [-1.923, 1.344, 5.764], [-13.449, 1.363, 5.772], [-9.625, 1.365, 5.774], [-5.79, 1.349, 5.769], [0.007, -0.002, 5.767], [-11.538, -0.002, 5.799], [-7.707, -0.018, 5.784], [-3.859, 0.009, 5.744], [-3.877, 4.047, 7.622], [-13.424, 2.755, 7.678], [-15.378, 4.05, 7.672], [-9.646, 2.746, 7.693], [-1.943, 2.73, 7.675], [-7.689, 4.061, 7.72], [-5.778, 2.676, 7.713], [-11.539, 4.165, 7.809], [-15.378, 0.036, 9.523], [-3.932, 5.343, 9.537], [-13.482, 1.404, 9.589], [-2.012, 1.297, 9.555], [-7.669, 5.451, 9.605], [-9.628, 1.357, 9.585], [-5.748, 1.403, 9.72], [-11.59, 5.336, 9.948], [-1.784, 3.93, 11.134], [-8.864, 2.861, 11.249], [-14.496, 2.654, 11.412], [-6.104, 3.771, 11.411], [-11.618, 2.723, 11.799], [-1.004, 1.313, 11.829], [-13.905, 5.29, 12.2], [-9.206, 0.013, 12.151], [-3.801, 1.11, 12.172], [-3.831, 3.689, 13.797], [-6.466, 0.495, 13.82], [-8.91, 2.731, 13.951], [-13.992, 2.58, 14.157], [-11.528, 0.442, 14.202], [-1.305, 0.048, 14.155], [-6.309, 3.113, 15.785], [-3.926, 0.582, 15.945], [-11.396, 3.19, 15.944], [-8.838, 0.227, 15.997], [-1.355, 2.847, 15.844], [-14.163, -0.009, 16.042], [-6.293, 0.244, 17.925], [-3.872, 3.224, 17.919], [-11.487, 0.569, 17.895], [-8.778, 2.902, 17.875], [-1.479, 0.087, 17.894], [-14.09, 2.698, 17.838], [-6.33, 2.956, 19.971], [-3.896, 0.323, 20.039], [-11.437, 3.32, 19.619], [-8.781, 0.146, 19.802], [-1.341, 2.868, 19.85], [-14.225, -0.014, 19.667]]}, "structure_relaxed_in_r2scan": {"lattice_angstrom": [[0.0, 5.44, 0.0], [-15.386, 0.0, 0.0], [3.272, -1.532, 36.939]], "species": ["In", "In", "In", "In", "In", "In", "Y", "Y", "Y", "Y", "Y", "Si", "Si", "Si", "Si", "Si", "Si", "Si", "Si", "Y", "Si", "Y", "Si", "Si", "Y", "Si", "Si", "Si", "Si", "Si", "Si", "Si", "Si", "Si", "Si", "Si", "Si", "Si", "Si", "Si", "Si", "Si", "Si", "Si", "Si", "Si", "Si", "Si", "Si", "Si", "Si", "Si", "Si", "Si", "Si", "Si", "Si", "Si", "Si", "Si", "Si", "Si", "Si", "Si", "Si", "Si", "Si", "Si", "Si", "Si", "Si", "Si", "Si", "Si", "Si", "Si", "Si", "Si", "Si", "Si", "Si", "Si", "Si", "Si", "Si", "Si", "Si", "Si", "Si", "Si", "Si", "Si", "Si", "Si", "Si", "Si", "Si", "Si", "Si", "Si", "Si", "Si", "Si", "Si", "Si", "Si", "Si", "Si", "Y", "Si", "Si", "Y", "Y", "Si", "Y", "Y", "Y", "In", "In", "In", "In", "In", "In", "Y", "Y", "Y", "Y", "Y", "Y", "In", "In", "In", "In", "In", "In", "Y", "Y", "Y", "Y", "Y", "Y"], "cartesian_positions_angstrom": [[-14.81, 2.118, -15.718], [-1.776, 4.15, -15.421], [-12.379, 4.257, -15.268], [-4.467, 1.78, -15.204], [-7.069, 4.647, -15.052], [-9.806, 1.866, -14.949], [-12.751, 1.465, -13.464], [-1.509, 1.374, -13.517], [-9.801, 4.572, -13.132], [-4.273, 4.515, -13.25], [-7.096, 1.906, -13.054], [-1.243, 4.08, -12.667], [-12.888, 4.133, -12.459], [-4.202, 1.821, -12.436], [-14.832, -0.012, -11.825], [-7.092, 4.613, -12.103], [-11.556, 0.214, -11.205], [-2.755, 3.169, -11.071], [-8.405, 3.118, -10.756], [-15.067, 2.726, -10.505], [-5.502, 0.495, -10.891], [-11.35, 2.863, -10.173], [-3.625, 5.023, -9.818], [-2.014, 1.312, -9.762], [-9.17, 0.231, -9.475], [-14.706, 0.124, -9.423], [-12.357, 0.286, -9.005], [-6.822, 1.781, -9.527], [-9.528, 2.713, -7.777], [-13.343, 2.574, -7.904], [-1.913, 2.636, -7.767], [-15.309, 4.014, -7.727], [-3.83, 4.029, -7.706], [-11.51, 4.077, -7.52], [-7.662, 4.181, -7.649], [-5.814, 2.783, -7.68], [-13.458, 1.36, -5.833], [-9.619, 1.419, -5.786], [-5.773, 1.368, -5.787], [-1.891, 1.338, -5.788], [-11.517, 0.048, -5.684], [-7.71, 0.039, -5.727], [-3.841, 0.001, -5.798], [0.02, -0.038, -5.798], [-11.539, 4.08, -3.846], [-7.693, 4.08, -3.846], [-3.846, 4.08, -3.846], [0.0, 4.08, -3.846], [-9.616, 2.72, -3.846], [-5.77, 2.72, -3.846], [-1.923, 2.72, -3.846], [-13.462, 2.72, -3.846], [-9.616, 1.36, -1.923], [-5.77, 1.36, -1.923], [-1.923, 1.36, -1.923], [-13.462, 1.36, -1.923], [-7.693, 0.0, -1.923], [-3.846, 0.0, -1.923], [0.0, 0.0, -1.923], [-11.539, 0.0, -1.923], [-7.693, 4.08, 0.0], [-3.846, 4.08, 0.0], [0.0, 4.08, 0.0], [-11.539, 4.08, 0.0], [-5.77, 2.72, 0.0], [-1.923, 2.72, 0.0], [-13.462, 2.72, 0.0], [-9.616, 2.72, 0.0], [-5.77, 1.36, 1.923], [-1.923, 1.36, 1.923], [-13.462, 1.36, 1.923], [-9.616, 1.36, 1.923], [-3.846, 0.0, 1.923], [0.0, 0.0, 1.923], [-11.539, 0.0, 1.923], [-7.693, 0.0, 1.923], [-3.846, 4.08, 3.846], [0.0, 4.08, 3.846], [-11.539, 4.08, 3.846], [-7.693, 4.08, 3.846], [-1.923, 2.72, 3.846], [-13.462, 2.72, 3.846], [-9.616, 2.72, 3.846], [-5.77, 2.72, 3.846], [-1.92, 1.347, 5.764], [-13.443, 1.362, 5.779], [-9.623, 1.366, 5.778], [-5.792, 1.347, 5.767], [0.01, -0.007, 5.775], [-11.531, -0.003, 5.797], [-7.706, -0.025, 5.79], [-3.857, 0.014, 5.739], [-3.883, 4.056, 7.615], [-13.411, 2.758, 7.686], [-15.376, 4.046, 7.689], [-9.652, 2.747, 7.697], [-1.954, 2.726, 7.673], [-7.686, 4.053, 7.733], [-5.769, 2.667, 7.712], [-11.533, 4.181, 7.813], [-15.379, 0.06, 9.522], [-3.95, 5.322, 9.554], [-13.463, 1.4, 9.599], [-2.026, 1.308, 9.568], [-7.671, 5.472, 9.607], [-9.623, 1.372, 9.603], [-5.751, 1.422, 9.738], [-11.585, 5.294, 9.99], [-1.773, 3.985, 11.118], [-8.83, 2.89, 11.254], [-14.512, 2.666, 11.408], [-6.08, 3.826, 11.408], [-11.586, 2.774, 11.814], [-1.042, 1.399, 11.873], [-13.913, 5.328, 12.162], [-9.158, 0.067, 12.181], [-3.808, 1.156, 12.166], [-3.807, 3.715, 13.809], [-6.412, 0.484, 13.875], [-8.941, 2.763, 13.998], [-13.982, 2.626, 14.141], [-11.538, 0.462, 14.177], [-1.341, 0.064, 14.19], [-6.296, 3.097, 15.778], [-3.906, 0.551, 16.003], [-11.438, 3.156, 15.927], [-8.863, 0.17, 15.952], [-1.352, 2.841, 15.847], [-14.167, -0.006, 15.992], [-6.349, 0.315, 17.906], [-3.847, 3.2, 17.925], [-11.519, 0.507, 17.838], [-8.81, 2.86, 17.824], [-1.403, 0.121, 17.877], [-14.109, 2.683, 17.829], [-6.368, 3.032, 19.904], [-3.885, 0.339, 19.989], [-11.456, 3.238, 19.592], [-8.862, 0.14, 19.757], [-1.291, 2.915, 19.824], [-14.178, -0.002, 19.683]]}}], "notes_on_the_results": {"notes": ["in 2 of its 3 cells the two crystals have mixed, so the interface isn't abrupt: the barrier there is that of the mixed layer found, and not of the contact's own crystal and face, and the interface energy includes the heat of that reaction, as far as this thin cell and short search let it go", "the search could add or remove atoms at the chemical potentials given, as if from a reservoir, and the interface energy includes what that gained; had the two crystals been their only source, with pure elements left over, the same cells would give 0.59 J/m², or less if those elements reacted in turn"]}, "run_times": ["structure search with the learned potential PET-MAD, 4 runs (77 to 149 atoms): 369 to 1,135 s each on 16 vCPUs (AMD EPYC).", "r²SCAN relaxation in our DFT code, 3 runs (77 to 149 atoms): 83 to 274 s each on 16 vCPUs (AMD EPYC, Intel Xeon).", "r²SCAN single point in our DFT code (77 atoms): 164 s on 16 vCPUs (AMD EPYC).", "r²SCAN single point in our DFT code, 2 runs (141 to 149 atoms): 139 to 290 s each on 16 vCPUs (AMD EPYC)."]}